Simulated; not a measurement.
{"formula": "Ce3AlCrS7", "space_group": "P6_3", "property": "Bader charges", "method": {"name": "r²SCAN, with Bader's analysis of the density", "program": "our DFT code", "known_error": "In our tests on over 100 crystals, our DFT code's and VASP's mean charges of an element differed by 0.01 e in the median, and by about 0.3 e at most, in perchlorates, where our DFT code's match a calculation with all the electrons."}, "notes": ["Sites are numbered by element in the order of the structure's list, and are given only where an element's atoms differ by 0.05 e or more.", "A Bader charge is not an oxidation state: in a salt it's usually smaller, and in an alloy it also counts how the atoms share the space.", "Our own script averages the atoms' charges, and gives any maximum of the density on a bond between two like atoms of a non-metal or metalloid to those atoms.", "Electrons between the atoms, as in an electride, count as an atom's unless the density has a maximum there.", "The remaining notes are on the crystal's structure and ground state.", "r²SCAN leaves the 4f electron of trivalent Ce at the Fermi level, which can make an insulator a metal. A partly filled 4f shell has several states in r²SCAN, and a calculation can end in one that is up to 0.1 eV per atom above the lowest.", "r²SCAN can give a metal moments that are too large, or that the real one lacks, and can choose the wrong order."], "caution": "The crystal's structure or ground state is in some doubt; see the notes after the results.", "values": {"mean_charges_e": {"Ce": 1.91, "Al": 2.35, "Cr": 1.2, "S": -1.33}, "charges_of_unlike_sites_e": {"S1": -1.41, "S2": -1.24, "S3": -1.38}, "mean_basin_volumes_Å3": {"Ce": 20.2, "Al": 4.9, "Cr": 10.6, "S": 27.7}}, "structure": {"cell": {"a": 10.109, "c": 6.107}, "sites": [["Ce", "6c", 0.1387, 0.3754, 0], ["Al", "2b", "1/3", "2/3", 0.4228], ["Cr", "2a", 0, 0, 0.3072], ["S", "2b", "1/3", "2/3", 0.7862], ["S", "6c", 0.0873, 0.2283, 0.5608], ["S", "6c", 0.1007, 0.5821, 0.2761]], "relaxed_in": "r²SCAN", "starting_structure": "a calculated one from the Materials Project"}, "ground_state": {"method": "r²SCAN", "program": "our DFT code", "energy_above_hull_meV_per_atom": 0, "magnetic_order": "ferromagnetic", "kind_of_order_is_decided_in_this_method": false}, "notes_on_the_results": {"notes": ["The remaining notes are on the crystal's structure and ground state.", "The magnetic order is undecided, since the runs disagree on how the lowest states rank.", "The Cr ions lie on a symmetry axis and, by a rough count from the net moment, may have their d level partly filled, and no run started from a Jahn–Teller distortion that alternates from ion to ion. So r²SCAN could have missed a gap that needs such a distortion, or an order of the orbitals or charges.", "The ground state's bands, in r²SCAN, touch or overlap only slightly, and that functional can close a real gap."]}, "run_times": {"this_property": ["Our DFT code, r²SCAN single point with Bader charges (24 atoms, 288 k-points, spin-polarised): 23 min on 16 vCPUs (AMD EPYC)."]}}